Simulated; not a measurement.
{"formula": "LaZnB5O10", "space_group": "P2_1/c", "property": "surface energy and band edges", "of": {"face": "(1 0 -2)", "termination": "LaO, with BO at 0.51 Å beneath it as cut"}, "method": {"name": "r²SCAN on a slab, with HSE06 for the band edges that are marked so", "program": "dft", "known_error": "In our tests on ten faces, ionisation energies were on average 0.4 eV off in HSE06 and 0.8 in r²SCAN, and up to 1.1 and 1.7 too low (MgO), and seven faces' affinities 0.3 and 0.4 eV off on average, and up to 0.9 and 1.2; the surface energy is untested."}, "notes": ["The band edges are the crystal's own, and leave out the face's states in the gap.", "The cut breaks 11.9 La–O (2.37 to 2.64 Å) and 4.0 Zn–O (2.08 Å) bonds per nm², for the two new faces together.", "The slab is bare and stoichiometric. A learned potential (PET-OMat) chose its cut and starting positions, from which r²SCAN relaxed it, with its middle held. A reconstruction may have been missed.", "The remaining notes are on the crystal's structure and ground state.", "The gap in r²SCAN is typically 20 to 30% too narrow, by our tests."], "caution": "Some of these results are doubtful; see the notes after them.", "structure": {"cell": {"a": 8.783, "b": 7.61, "c": 12.674, "beta": 131.26}, "sites": [["La", "4e", 0.0537, 0.1842, 0.2348], ["Zn", "4e", 0.4903, 0.5877, 0.8802], ["B", "4e", 0.0957, 0.6728, 0.6103], ["B", "4e", 0.1576, 0.5945, 0.0071], ["B", "4e", 0.2683, 0.0345, 0.0521], ["B", "4e", 0.3559, 0.5832, 0.2671], ["B", "4e", 0.4888, 0.1847, 0.9156], ["O", "4e", 0.0306, 0.7202, 0.9916], ["O", "4e", 0.085, 0.108, 0.9152], ["O", "4e", 0.1207, 0.5391, 0.8915], ["O", "4e", 0.2146, 0.7195, 0.2397], ["O", "4e", 0.2281, 0.5224, 0.6433], ["O", "4e", 0.3184, 0.6253, 0.5098], ["O", "4e", 0.3221, 0.5373, 0.1384], ["O", "4e", 0.3273, 0.0805, 0.8136], ["O", "4e", 0.4389, 0.1531, 0.4328], ["O", "4e", 0.44, 0.1545, 0.1276]], "relaxed_in": "r²SCAN", "starting_structure": "a measured one from the Crystallography Open Database", "slab": {"atoms": 204, "thickness_A": 18.9, "surface_cell": {"a": 7.61, "b": 13.25, "gamma": 90.0}}}, "values": {"surface_energy_J_per_m2": 0.87, "ionisation_energy_eV": 6.02, "electron_affinity_eV": 0.43, "ionisation_energy_hse06_eV": 6.82, "electron_affinity_hse06_eV": -0.36, "gap_at_face_eV": 4.91, "filled_surface_states_above_valence_top_eV": 0.24, "empty_surface_states_below_conduction_bottom_eV": 0.44, "tensile_surface_stress_averaged_over_directions_N_per_m": 0.9, "outer_atoms_move_out_from_slab_middle_A": {"La": -0.28, "O": -0.13}}, "ground_state": {"method": "r²SCAN", "program": "dft", "energy_above_hull_meV_per_atom": 0, "magnetic_order": "none"}, "notes_on_the_results": {"notes": ["The lowest of the face's empty states lies only 0.87 eV under the vacuum level, and so may reach well outside the face."]}, "run_times": {"this_property": ["The learned potential PET-OMat, first guess at the structure, which DFT may not use (68 atoms): 18 s on 4 vCPUs (AMD EPYC).", "The learned potential PET-OMat, screening and relaxations of candidate slabs, 6 runs: from 8 s (at most 128 atoms) to 18 min (at most 200 atoms, 7 faces) on 16 vCPUs (AMD EPYC), summing to 30 min.", "r²SCAN relaxation in a fixed cell, 8 runs (6 k-points, cell with vacuum): from 70 s (136 atoms, 6 steps) to 3.7 min (204 atoms, 5 steps) on 16 vCPUs (Intel Xeon), summing to 18 min.", "r²SCAN single point, 15 runs: from 14 s (68 atoms, 3×3×3 k-mesh) to 2.5 min (204 atoms, 9 k-points, cell with vacuum) on 16 vCPUs (Intel Xeon), summing to 15 min.", "r²SCAN single point with band energies, 6 runs: from 8 s (68 atoms, 12 k-points, bands at 1 k-point) to 6.2 min (204 atoms, 9 k-points, bands at 17 k-points, cell with vacuum) on 16 vCPUs, summing to 17 min.", "HSE06 single point with band energies (68 atoms, 12 k-points, bands at 4 k-points): 1.8 min on 16 vCPUs (Intel Xeon).", "HSE06 single point, 4 runs (136 atoms, cell with vacuum): from 2.2 min to 5.4 min (both of those: 4 k-points) on 16 vCPUs, summing to 13 min.", "Together these used 25 vCPU-hours.", "These runs were for 4 cuts of its faces together."]}}